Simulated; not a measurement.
{"formula": "La2Y2Ge2N", "space_group": "I4/mmm", "property": "plasma frequency and Fermi velocity", "method": {"name": "r²SCAN", "program": "The DFT code and BoltzTraP2 26.3.1", "known_error": "In our tests on 28 metals, its plasma frequencies missed the measured ones by 13% in the median and were mostly too high, most of all in the magnets Fe and FeSn, at 1.7 and 2.6 times the measured."}, "notes": ["BoltzTraP2 interpolated the bands from 164 irreducible k-points. The sums over the Fermi surface are at 300 K, without spin–orbit coupling. The plasma frequency is Drude's, unscreened. All electrons are taken to have one mean free path λ, which isn't calculated. Correlations that make electrons heavier are left out.", "These are the figures of the magnetic order that is given, and can change much with that order."], "structure": {"cell": {"a": 4.635, "c": 16.23}, "sites": [["La", "4e", 0, 0, 0.1715], ["Y", "4c", 0, 0.5, 0], ["Ge", "4e", 0, 0, 0.3699], ["N", "2a", 0, 0, 0]], "relaxed_in": "r²SCAN", "starting_structure": "a calculated one from the Alexandria database"}, "values": {"plasma_frequency_eV": 2.04, "rms_fermi_velocity_1e5_m_per_s": 3.51, "resistivity_times_mean_free_path_1e-16_ohm_m2": 42.2, "lowest_plasma_frequency_eV": 0.6, "highest_plasma_frequency_eV": 2.46, "resistivity_times_mean_free_path_along_best_axis_1e-16_ohm_m2": 29.0, "resistivity_times_mean_free_path_along_worst_axis_1e-16_ohm_m2": 478}, "ground_state": {"method": "r²SCAN", "program": "dft", "energy_above_hull_meV_per_atom": 2, "magnetic_order": "antiferromagnetic"}, "notes_on_the_results": {"notes": ["The plasma frequency is 2.46 eV in the ab plane and 0.60 along c, with a root mean square of 2.04. On their own k-mesh, these sums have 0.32 states per eV and atom at the Fermi level.", "The resistivity times λ is 29.0 × 10⁻¹⁶ Ω m² in the ab plane and 478 along c, with a harmonic mean of 42.2.", "The remaining notes are on the crystal's structure and ground state.", "Each spin is spread over several atoms or lies between them. The spin density's absolute value adds up to 0.86 μB per formula unit, and the moments within atomic spheres, without their signs, to 0.22. The state that counts as parallel spins has a net moment of 0.78 μB per formula unit. DFT often gives a metal weak moments that the real one lacks, so this one's may not be real."]}, "run_times": {"this_property": ["r²SCAN single point with band energies, 3 runs (14 atoms, 256 k-points, spin-polarised): from 2.2 min (bands at 30 k-points) to 3.3 min (bands at 164 k-points) on 4 vCPUs (Intel Xeon), summing to 8.4 min.", "r²SCAN single point with band energies, 2 runs (14 atoms, 256 k-points, bands at 320 k-points, spin-polarised): 75 to 97 s each on 16 vCPUs (Intel Xeon).", "BoltzTraP2, band interpolation and Boltzmann transport, 3 runs (14 atoms): from 5 s (20 bands, 164 irreducible k-points) to 8 s (20 bands, 72 irreducible k-points) on 4 vCPUs, summing to 19 s.", "Together these used 81 vCPU-minutes."]}}